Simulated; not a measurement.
{"property": "core-level binding energies and their shifts (XPS)", "surface": "bare TiN(100)", "species": "N2H4 (hydrazine), adsorbed whole. 2 of its N are each bonded to 1 Ti of the surface.", "structure_from": "r²SCAN+rVV10 in our DFT code relaxed it, after a search with a learned potential. It's the lowest structure found in which the adsorbate stays whole, and its reactions, which may lead lower, weren't searched for. In that functional it lies at -1.21 eV from the clean slab and the free adsorbate.", "series": ["Core levels after adsorption of N2H4 on the metals, nitrides and oxides that meet in selective deposition, changing the surface"], "slab": "The slab was cut from the bulk crystal, with 4 atomic layers. The lowest 2 are held at the bulk's places. Here its cell has 52 Ti, 54 N and 4 H in all, on 1.16 nm², which makes 0.86 of the added species per nm².", "definition": "A binding energy is the energy that takes one electron out of that atom's core shell, with the other electrons relaxed and the nuclei held, as in the main line of an X-ray photoelectron spectrum (XPS). It counts from the Fermi level. For a shift from a gas, the clean face's work function is added. A shift is this line less the other, so that a positive one is a higher binding energy. Its initial-state part is the change in the depth of the shell's Kohn–Sham level without a hole, and its final-state part is the rest, which is negative where the hole is better screened. Satellites, multiplets and vibrations are left out.", "method": "Plane-wave PAW DFT in VASP 6.6.1, in r²SCAN, RPBE and PBEsol, all on that one structure, with a cutoff of 450 eV, real-space projectors, Gaussian smearing of 0.15 eV, a Γ-centred 3×3 mesh, and the Coulomb kernel cut off across the vacuum. The PAW files are Ti_sv, N_GW and H. Each energy is the difference of two self-consistent total energies, with and without the hole (ΔSCF). The hole is spherical and has no spin, and the rest of the core is frozen. The runs have no spin. The electron goes to the Fermi level. Our own classical correction, for a charge and its mirror image with the calculated dipole, takes out the repulsion of the hole's periodic images. Charges are Bader's, from critic2, and count the hole's own. They're only a rough guide to a shift, since a hole makes its atom's basin swell, and the border between two atoms of one element moves easily. So a species' gain of Bader electrons overstates what the hole draws from the slab, most of all where its atom is bonded to the surface. A bond here is a distance within about 0.4 Å of the sum of two covalent radii.", "scale": "The calculation gives only differences, so each functional is made to match one measured line of each element, which no shift depends on: N 1s at 405.52 eV in NH3 gas (as given by Jana and Herbert, 2023); Ti 2p3/2 at 453.8 eV from the Fermi level in titanium (as given by the X-Ray Data Booklet).", "known_errors": "Our lab check was on faces of metals, clean and with atoms or small molecules. r²SCAN missed 19 measured shifts of the substrate's own top atoms by 0.07 eV on average, or 20% of their mean size (RPBE by 0.06 eV and PBEsol by 0.06 eV), and by 0.1 at most, and had the right sign in 15 of the 15 of 0.2 eV or more. It missed 34 binding energies by 0.20 eV on average, or 0.05% (RPBE by 0.26 eV and PBEsol by 0.27 eV), and by 0.7 at most. In a change of those from one species or surface to another it missed by 0.29 eV, or 23% of the changes' mean size. That met our own marks. It had no case like this one, with such a species on this sort of substrate, so these values' errors may be larger. The scale of Ti is set in a metallic crystal, and carries over to other materials less well. On such scales r²SCAN's binding energies of gases were off from measurements by -0.1 to +0.1 eV for Sn, -1.2 to -0.3 eV for Ti, -1.1 to -0.3 eV for Cr, +0.3 to +0.4 eV for Fe and +0.2 to +0.9 eV for Co (at most 0.3%), and no other element was tested. A distance between such a line and another element's has that error too, and shifts between like compounds should be surer. On the molecules by which we chose the PAW files, r²SCAN's shifts differed on average from those of all-electron PySCF, whose whole core relaxes, by 0.04 eV for N (1%; 8 molecules; 0.02 eV in the final-state part alone) and 0.09 eV for Ti (3%; 3 molecules; 0.10 eV in the final-state part alone). In tests on Al, Cu or Ru, a line moved by 0.02 eV on average and 0.07 at most with the holes twice as far apart, at the same coverage (6 holes, in PBEsol); by 0.01 eV on average and 0.02 at most with a finer k-mesh (6 holes, in PBEsol); by 0.04 eV on average and 0.14 at most with a cutoff of 600 eV and exact projectors (6 holes, in r²SCAN). At the top of a tall species the holes' distance moved one by 0.11 eV. No thicker slab of a metal was tested. No shift of a surface species from a free molecule was checked against measurements, and such a one also has the error of the face's vacuum level. The lines are for this coverage, and include the field of the species in the other cells. In three PBEsol tests outside metals, a quarter of the coverage moved a line by 0.14 to 0.37 eV, or 14 to 27% of the species' change to the vacuum level. A line also depends on its structure: bonds 0.02 Å shorter moved one molecule's Hf 4f by 0.22 eV.", "substrate": {"about": "Its own lines are of a hole in a supercell of 128 atoms of the bulk crystal, at the slab's calculated lattice. The scales' crystals have lattices of their own, so even a pure metal's line can differ a little from the one that sets its scale.", "binding_energy_eV": {"Ti 2p3/2": {"r²SCAN": 454.73, "RPBE": 454.75, "PBEsol": 454.76}, "N 1s": {"r²SCAN": 397.22, "RPBE": 397.22, "PBEsol": 397.43}}, "clean_face's_work_function_eV": {"r²SCAN": 2.71, "RPBE": 2.63, "PBEsol": 2.91}, "work_function_with_the_species_in_r²SCAN_eV": 1.88}, "lines": [{"line": "N 1s", "atom": "N1", "which_is": "N in N2H4, bonded to 2 H and N, and to Ti of the surface", "atoms_like_it_with_itself": 2, "bond_lengths_ang": {"H": [1.02, 1.02], "N": [1.45], "surface Ti": [2.43]}, "height_over_the_clean_face's_outermost_heavy_atom_ang": 2.2, "binding_energy_eV": {"r²SCAN": 401.61, "RPBE": 401.44, "PBEsol": 401.51}, "shifts": [{"from": "the substrate's own line", "eV": {"r²SCAN": 4.39, "RPBE": 4.22, "PBEsol": 4.07}, "initial-state_part_in_r²SCAN_eV": 2.98, "final-state_part_in_r²SCAN_eV": 1.41}, {"from": "free N2H4's N bonded to 2 H and N", "eV": {"r²SCAN": -1.64, "RPBE": -1.86, "PBEsol": -1.59}, "initial-state_part_in_r²SCAN_eV": 1.91, "final-state_part_in_r²SCAN_eV": -3.55}], "in_r²SCAN": {"bader_charge_without_and_with_the_hole_e": [-0.83, -1.05], "species'_gain_of_bader_electrons_with_the_hole": 0.9, "correction_for_the_hole's_images_already_included_eV": -0.02}}, {"line": "Ti 2p3/2", "atom": "Ti2", "which_is": "surface Ti bonded to 5 N, and to N of the species", "atoms_like_it_with_itself": 2, "bond_lengths_ang": {"N": [2.05, 2.12, 2.12, 2.13, 2.14], "species N": [2.43]}, "height_over_the_clean_face's_outermost_heavy_atom_ang": -0.1, "doubt": "With a hole in every cell the work function is under 2 eV, so the species probably draws too many electrons. In one such test, putting the holes twice as far apart cut those by 30%, and the line by 0.11 eV.", "binding_energy_eV": {"r²SCAN": 454.86, "RPBE": 454.86, "PBEsol": 454.86}, "shifts": [{"from": "the substrate's own line", "eV": {"r²SCAN": 0.13, "RPBE": 0.1, "PBEsol": 0.1}, "initial-state_part_in_r²SCAN_eV": 0.23, "final-state_part_in_r²SCAN_eV": -0.1}], "in_r²SCAN": {"bader_charge_without_and_with_the_hole_e": [1.84, 1.47], "correction_for_the_hole's_images_already_included_eV": 0.0}}], "agreement_of_the_functionals": {"shifts_whose_sign_they_agree_on": 2, "shifts_whose_sign_they_disagree_on": 0, "other_shifts_within_0.1_eV_of_zero_in_one_or_more": 1, "their_mean_span": "0.21 eV, or 10% of the shifts' mean size"}, "clean_face's_top_atoms'_binding_energies_in_r²SCAN_eV": ["N bonded to 5 Ti, 0.0 Å deep: 396.83", "Ti bonded to 5 N, 0.2 Å deep: 454.80", "N bonded to 6 Ti, 2.2 Å deep: 397.44", "Ti bonded to 6 N, 2.2 Å deep: 454.55"], "structure": {"about": "In Å, with z along the outward normal. The atoms with lines are numbered, and the rest of the species and the slab's nearest atoms follow.", "cell_ang": [[10.77, 0.0, 0.0], [0.0, 10.77, 0.0], [0.0, 0.0, 20.0]], "atoms": ["N1 0.00 0.00 0.00", "Ti2 -1.92 1.06 -2.29", "N -1.38 0.45 0.00", "H 0.57 0.84 -0.04", "H 0.22 -0.51 0.85", "H -1.59 0.97 0.85", "H -1.94 -0.39 -0.02", "N -1.93 1.05 -4.34", "N -2.34 3.13 -2.19", "N 0.16 1.49 -2.26", "N -4.00 0.63 -2.18", "N -1.53 -1.05 -2.25", "Ti 0.54 -0.61 -2.29", "Ti 0.13 1.45 -4.36", "Ti -2.34 3.11 -4.35", "Ti -3.99 0.64 -4.35", "Ti -1.51 -1.01 -4.36", "Ti -0.27 3.55 -2.36", "Ti -4.41 2.70 -2.35", "Ti -3.60 -1.45 -2.37", "Ti 2.23 1.89 -2.37", "N 2.63 -0.18 -2.18", "N 0.96 -2.68 -2.19"]}, "run_times": ["the ground state of a slab in VASP, in PBEsol and then RPBE and then r²SCAN (110 atoms): 1,280 s on 16 vCPUs (AMD EPYC).", "a core hole of a slab in VASP, in PBEsol and then RPBE and then r²SCAN, 2 runs (110 atoms): 3,252 to 3,460 s each on 16 vCPUs (AMD EPYC, Intel Xeon)."]}